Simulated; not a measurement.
{"formula": "RhZr6Br15", "space_group": "Im-3m", "property": "relaxed structure and formation energy", "method": {"name": "r²SCAN+rVV10", "program": "dft"}, "notes": ["A learned potential took the relaxation's first steps, and DFT finished it. No distortion of lower symmetry was looked for, except any that an order of spins or orbitals brings, so the crystal may be unstable against one.", "The hull is built from a list of measured and predicted phases of these elements, in the same method. Most of those were relaxed by a learned potential and then loosely by DFT, which in a few left the potential's cell as it was.", "In our tests the cohesive energies of 22 transition metals missed by 0.4 eV per atom on average, and a compound carries its elements' errors in proportion.", "A label such as Br1 counts that element's sites, in the structure's order.", "Our list of phases has no other structure of this formula, so none was compared.", "In our tests on compounds of Rh, Ir, Pd, Pt or Au with oxygen or a halogen, the gap in r²SCAN+rVV10 was typically 30 to 50% narrower than HSE06's, which may itself be too wide."], "structure": {"cell": {"a": 10.757}, "sites": [["Rh", "2a", 0, 0, 0], ["Zr", "12e", 0.2387, 0, 0], ["Br", "6b", 0, 0.5, 0.5], ["Br", "24h", 0, 0.2502, 0.2502]], "relaxed_in": "r²SCAN+rVV10", "before_relaxation": {"source": "a guess, made by putting other elements into another crystal's structure, and relaxing or resizing it with learned potentials", "space_group": "Im-3m", "cell": {"a": 10.882}, "sites": [["Rh", "2a", 0, 0, 0], ["Zr", "12e", 0.2363, 0, 0], ["Br", "6b", 0, 0.5, 0.5], ["Br", "24h", 0, 0.2484, 0.2484]]}}, "values": {"formation_energy_eV_per_atom": -1.548, "energy_above_hull_meV_per_atom": 0, "cohesive_energy_eV_per_atom": 4.45, "band_gap_eV": 1.12, "gap_is_direct": true, "least_direct_gap_eV": 1.12, "density_g_per_cm3": 4.93, "volume_Å3_per_atom": 28.29, "magnetic_order": "none", "dimensions_of_bonding": 3, "is_polar": false, "nearest_neighbours_Å": {"Rh–Zr": 2.57, "Zr–Br": 2.69}, "neighbours": {"Rh": "6 Zr at 2.57 Å [octahedron]", "Zr": "1 Rh at 2.57 Å and 5 Br (4 at 2.69 and 1 at 2.81 Å)", "Br1": "2 Zr at 2.81 Å (180° apart)", "Br2": "2 Zr at 2.69 Å (85° apart)"}, "shortest_distances_of_other_pairs_Å": {"Zr–Zr": 3.63}, "lowest_mixture_of_other_formulas": [{"formula": "ZrBr3", "space_group": "Pmmn", "share_of_atoms": 0.818, "formation_energy_eV_per_atom": -1.587}, {"formula": "ZrBr2", "space_group": "R3m", "share_of_atoms": 0.102, "formation_energy_eV_per_atom": -1.515, "structure_is_from": "our own calculations"}, {"formula": "Zr3Rh4", "space_group": "R-3", "share_of_atoms": 0.08, "formation_energy_eV_per_atom": -0.866, "structure_is_from": "Alexandria"}], "energy_above_that_mixture_meV_per_atom": -26}, "notes_on_the_results": {"notes": ["Through its 5 Br, Zr shares corners with 5 Zr (Zr–Br–Zr 85 to 180°). That count leaves out Rh.", "The formation energy is relative to fcc Rh, ω-Zr (lower in r²SCAN+rVV10 than its usual form) and solid Br₂.", "The relaxed crystal is itself among the listed phases, one built by analogy with a form of CoZr₆Cl₁₅.", "No moments survive from a start with parallel spins.", "The band gap is direct, at Γ."], "on_the_method": {"known_error": "On compounds with a large volume per atom in our tests, it missed measured formation enthalpies by 0.06 eV per atom and volumes by 1.7% on average. Its competing phases and elements may have used any of our builds. Put on one zero, their energies agreed within 0.13 meV per atom in nine of ten, but about one magnetic run in fifty ended in another state."}}, "run_times": {"relaxation_and_ground_state": ["The learned potential PET-MAD, first guess at the structure, which DFT may not use (22 atoms): 8 s on 4 vCPUs (AMD EPYC).", "r²SCAN+rVV10 single point, 2 runs (22 atoms): 28 s (4×4×4 k-mesh) and 31 s (3×3×3 k-mesh, spin-polarised) on 4 vCPUs (Intel Xeon).", "r²SCAN+rVV10 relaxation (22 atoms, 3×3×3 k-mesh, 5 steps): 17 s on 16 vCPUs (Intel Xeon).", "r²SCAN+rVV10 single point with band energies (22 atoms, 3×3×3 k-mesh, bands at 22 k-points): 11 s on 16 vCPUs (Intel Xeon).", "r²SCAN+rVV10 single point with band energies (22 atoms, 3×3×3 k-mesh, bands at 2 k-points): 18 s on 4 vCPUs (Intel Xeon).", "Together these used 13 vCPU-minutes."]}}